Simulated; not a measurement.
{"formula": "Rb2UHfO6", "space_group": "Fm-3m", "property": "electric field gradients and quadrupole couplings", "method": {"name": "r²SCAN", "program": "dft", "known_error": "In our tests on 74 crystals, 83 quadrupole couplings of various elements lay typically 10% from the measured ones, and within 25% four times in five, though small ones can be far off."}, "notes": ["The gradients are for atoms at rest. Vzz is the tensor's principal value of largest size. A coupling is the size of eQVzz/h, for the isotope's tabulated quadrupole moment Q (Stone, IAEA, INDC(NDS)-0833, 2021).", "Spin–orbit coupling is left out, which can move the gradients at and beside U and Hf. In our tests it moved some heavy elements' by next to nothing, and Bi's in Bi₂Se₃ by over half.", "The remaining notes are on the crystal's structure and ground state.", "Where empty 5f levels set the gap, that in r²SCAN can be far narrower than a hybrid functional's, and we haven't tested it against measurement.", "With spin–orbit coupling a gap in r²SCAN is usually too narrow, so it needn't be nearer the real one than the gap without."], "structure": {"cell": {"a": 8.419}, "sites": [["Rb", "8c", 0.25, 0.25, 0.25], ["U", "4a", 0, 0, 0], ["Hf", "4b", 0.5, 0.5, 0.5], ["O", "24e", 0.2497, 0, 0]], "relaxed_in": "r²SCAN", "starting_structure": "a calculated one from the Alexandria database"}, "values": {"sites": {"Rb": {"Vzz_1e21_V_per_m2": 0.0}, "U": {"Vzz_1e21_V_per_m2": 0.0}, "Hf": {"Vzz_1e21_V_per_m2": 0.0}, "O": {"Vzz_1e21_V_per_m2": 2.46, "asymmetry": 0.0, "Vzz_axis": "along ⟨100⟩ (along its bonds to Hf and U)", "isotope": "17O", "quadrupole_coupling_size_MHz": 1.52, "highest_NQR_line_MHz": 0.457}}}, "ground_state": {"method": "r²SCAN", "program": "dft", "energy_above_hull_meV_per_atom": 30, "magnetic_order": "none"}, "notes_on_the_results": {"notes": ["Among the atoms of O, Vzz lies along 3 different directions.", "By Löwdin's projections, O's p orbital along the axis of Vzz holds 1.56 electrons, and the two across it 1.67 each on average. These counts move charge from anions to cations, so they compare only between sites with like neighbours, and to about 0.03 electron. In our tests an imbalance of under 0.2 electron followed the gradient poorly."]}, "run_times": {"this_property": ["r²SCAN single point with electric field gradients (10 atoms, 7×7×7 k-mesh): 10 s on 4 vCPUs (Intel Xeon).", "r²SCAN single point (10 atoms, 7×7×7 k-mesh): 15 s on 4 vCPUs (Intel Xeon).", "Together these used 1.7 vCPU-minutes."]}}